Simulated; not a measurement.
{"formula": "Tl2In2Se3", "space_group": "C2/m", "property": "relaxed structure and formation energy", "method": {"name": "r²SCAN+rVV10", "program": "our DFT code"}, "notes": ["A learned potential took the relaxation's first steps, and DFT finished it. No distortion of lower symmetry was looked for, except any that an order of spins or orbitals brings, so the crystal may be unstable against one.", "The values with spin–orbit coupling rest on a further run, with no atom moved. All the others leave it out. In our tests on six compounds, our DFT code and VASP differed by 0.01 eV per atom on average in the coupling's effect on the formation energy.", "The hull is built from a list of measured and predicted phases of these elements, in the same method. Most of those were relaxed by a learned potential and then loosely by DFT, which in a few left the potential's cell as it was.", "Without spin–orbit coupling, which lowers free atoms of Tl, Pb, Bi and Po, the cohesive energy is too high.", "A label such as Tl1 counts that element's sites, in the structure's order.", "The formation energy is relative to hcp Tl, fcc In and trigonal Se."], "caution": "Some of these results are doubtful; see the notes after them.", "values": {"formation_energy_eV_per_atom": -0.566, "energy_above_hull_meV_per_atom": 5, "cohesive_energy_eV_per_atom": 3.15, "band_gap_eV": 0.0, "states_at_fermi_level_per_eV_per_atom": 0.008, "unenhanced_sommerfeld_coefficient_mJ_per_K2_per_mol_of_atoms": 0.019, "density_g_per_cm3": 6.8, "volume_Å3_per_atom": 30.56, "magnetic_order": "none", "formation_energy_with_spin_orbit_eV_per_atom": -0.525, "band_gap_with_spin_orbit_eV": 0.0, "states_at_fermi_level_with_spin_orbit_per_eV_per_atom": 0.016, "dimensions_of_bonding": 3, "is_polar": false, "nearest_neighbours_Å": {"In–Se": 2.64, "Tl–Se": 3.25}, "neighbours": {"Tl1": "6 Se (4 at 3.25 and 2 at 3.34 Å) [TlSe₆ octahedron, angles 79 to 101°]", "Tl2": "6 Se (2 at 3.37 and 4 at 3.51 Å)", "Tl3": "6 Se (2 at 3.25, 2 at 3.30 and 2 at 3.31 Å) [TlSe₆ octahedron, angles 78 to 106°]", "In": "3 Se (1 at 2.64 and 2 at 2.65 Å) and 1 In at 2.77 Å [InSe₃, with angles of 104 and 105°]", "Se1": "2 In at 2.64 Å (107° apart) and 4 Tl (2 at 3.30, 1 at 3.34 and 1 at 3.37 Å)", "Se2": "2 In at 2.65 Å (103° apart) and 4 Tl (2 at 3.25, 1 at 3.31 and 1 at 3.51 Å)"}, "shortest_distances_of_other_pairs_Å": {"Tl–Tl": 3.97}, "lowest_mixture_of_other_formulas": [{"formula": "TlInSe2", "space_group": "I4/mcm", "share_of_atoms": 0.857, "formation_energy_eV_per_atom": -0.666, "structure_is_from": "the Materials Project"}, {"formula": "TlIn4", "space_group": "C2/m", "share_of_atoms": 0.089, "formation_energy_eV_per_atom": -0.008, "structure_is_by_analogy": true}, {"formula": "Tl", "share_of_atoms": 0.054}], "energy_above_that_mixture_meV_per_atom": 5}, "structure": {"cell": {"a": 7.304, "b": 12.492, "c": 9.656, "beta": 103.79}, "sites": [["Tl", "2a", 0, 0, 0], ["Tl", "2d", 0, 0.5, 0.5], ["Tl", "4g", 0, 0.3412, 0], ["In", "8j", 0.0489, 0.17, 0.6476], ["Se", "4i", 0.2505, 0, 0.7521], ["Se", "8j", 0.2412, 0.1666, 0.2314]], "relaxed_in": "r²SCAN+rVV10", "before_relaxation": {"source": "a guess, made by putting other elements into another crystal's structure, and relaxing or resizing it with learned potentials", "space_group": "Cm", "cell": {"a": 7.319, "b": 12.603, "c": 9.758, "beta": 103.96}, "sites": [["Tl", "2a", 0, 0, 0], ["Tl", "2a", 0.4874, 0, 0.4764], ["Tl", "4b", 0.002, 0.3428, 0.0003], ["In", "4b", 0.0528, 0.1699, 0.6528], ["In", "4b", 0.454, 0.3301, 0.3599], ["Se", "2a", 0.2502, 0, 0.7606], ["Se", "2a", 0.7541, 0, 0.2538], ["Se", "4b", 0.2415, 0.1686, 0.2364], ["Se", "4b", 0.2671, 0.3297, 0.7772]]}}, "notes_on_the_results": {"notes": ["The states at the Fermi level are averaged over about 0.1 eV. The mesh of k-points doesn't resolve so few, so they and the Sommerfeld coefficient are only rough.", "The crystal's relaxation began in space group Cm with 14 atoms in the primitive cell, and ended within 0.03 Å of the higher symmetry of space group C2/m.", "Through their 6 Se, Tl1 and Tl3 each share edges with 8 Tl and 4 In, and corners with 2 Tl (Tl–Se–Tl 175 to 180°) and 4 In. Through its 6 Se, Tl2 shares edges with 6 Tl, and corners with 6 Tl (Tl–Se–Tl 175 to 180°) and 12 In. Through its 3 Se, In shares edges with 3 Tl, and corners with 6 Tl and 3 In (In–Se–In 103 to 107°).", "Another structure of this formula, one built by analogy with a form of Na₂Ga₂Se₃, in space group Cm, is level with the crystal, and has nearly the same volume.", "No moments survive from a start with parallel spins.", "Any gap is under 0.05 eV, as the valence and conduction bands touch or nearly do. They are at most 0.01 eV apart.", "With spin–orbit coupling it has no gap, as the valence and conduction bands overlap by at least 0.13 eV. Without it there is none, as they touch.", "Its bands, in r²SCAN+rVV10, touch or overlap only slightly, and that functional can close a real gap."], "on_the_method": {"known_error": "On compounds with a large volume per atom in our tests, it missed measured formation enthalpies by 0.06 eV per atom and volumes by 1.7% on average. Its competing phases and elements may have used any of our builds. Put on one zero, their energies agreed within 0.13 meV per atom in nine of ten, but about one magnetic run in fifty ended in another state."}}, "run_times": {"relaxation_and_ground_state": ["The learned potential PET-MAD, first guess at the structure, which DFT may not use (14 atoms): 9 s on 4 vCPUs (Intel Xeon).", "Our DFT code, r²SCAN+rVV10 single point (14 atoms, 24 k-points, spin-polarised): 44 s on 4 vCPUs (Intel Xeon).", "Our DFT code, r²SCAN+rVV10 single point, 2 runs (14 atoms, 81 k-points, light settings): 13 s and 14 s (spin-polarised) on 16 vCPUs (Intel Xeon).", "Our DFT code, r²SCAN+rVV10 relaxation, 3 runs (14 atoms): from 30 s (100 k-points, 9 steps) to 36 s (245 k-points, 2 steps) on 16 vCPUs, summing to 1.7 min.", "Our DFT code, r²SCAN+rVV10 single point with band energies, 2 runs (14 atoms, 135 k-points): 11 s (bands at 28 k-points) and 47 s (bands at 197 k-points) on 16 vCPUs.", "Our DFT code, r²SCAN+rVV10 single point with density of states (14 atoms, 45 k-points, 360-point k-mesh for the density of states): 20 s on 16 vCPUs (AMD EPYC).", "Our DFT code, r²SCAN+rVV10+SOC single point with density of states (14 atoms, 45 k-points, 360-point k-mesh for the density of states): 3.3 min on 16 vCPUs (AMD EPYC).", "Our DFT code, r²SCAN+rVV10+SOC single point with band energies (14 atoms, 45 k-points, bands at 10 k-points): 18 s on 16 vCPUs (AMD EPYC).", "Together these used 1.9 vCPU-hours."]}}